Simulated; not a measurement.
{"material": "amorphous In₁₁Se₅₀Te₃₉", "family": "infrared chalcogenide glasses", "design": {"base": "Se", "second": "In", "second_percent": 11, "third": "Te", "third_percent": 39, "fourth": null, "fourth_percent": 0}, "nominal_atomic_percent": {"In": 11.0, "Se": 50.0, "Te": 39.0}, "method": "One cell of this glass. A learned potential (a NEP) made a melt of about 100 atoms at 1400 K. The DFT code then cooled it on r²SCAN+rVV10's own forces, from 1200 to 300 K at 14 K/ps under 0.3 GPa, at Γ, with large-core PAW datasets, a cutoff of 300 eV, a smearing of 0.15 eV, steps of 10 fs and a loose convergence of the electrons. It then relaxed the atoms and the volume at 0 K, with its usual datasets. One cell's values scatter about the glass's. The load was chosen to bring six trial glasses near their measured densities when a learned potential cooled them. So fast a quench leaves more disorder than a real glass has, and the composition may really crystallise or unmix. The DFT code calculated the cells in r²SCAN+rVV10 at Γ, without spin. A cell counts as relaxed if no force is over 0.15 eV/Å. A learned potential proposes how the ions follow a strain or a field, and directions in which it slides are pinned. That can leave one cell's modulus a fifth too high. The moduli are Voigt's averages, an upper bound. Neighbours are counted within 0.4 Å of the sum of their covalent radii but not across four-membered rings, and their means are over the atoms. The mean bond length averages each kind of bond's median. The formation energy is from the elements' crystals, in the same build and at the same cutoff but on their own k-meshes, with no correction. The electrons' responses are plain r²SCAN's. ε∞ and the Born charges are by perturbation theory, on a shifted 2×2×2 mesh. The spectrum is the DFT code's, of independent electrons on a 2×2×2 mesh, with the empty bands raised by HSE06's shift. Tauc's line is fitted where α is 100,000 to 400,000 per cm. The index is at 1550 nm, from that spectrum alone. The index leaves out the defects' absorption, below the Tauc gap or under 0.25 eV in r²SCAN. From that cut up to the foot of the range of Tauc's fit, or to 0.2 eV above the cut if that is higher, ε₂ is capped by a curve of Tauc's form, (1 − cut/E)², which is scaled to meet the spectrum there, so that ε₂ falls to zero with no step. That shape is a choice. The cut, and the share of ε₂ that the cap keeps, are the whole glass's. A nearly gapless cell's index can be a fifth from the others'. In plain r²SCAN this cell's gap is 0.61 eV at Γ, but 0.44 eV on the spectrum's mesh, so a gap at Γ overstates its band gap.", "check_against_measurements": "None of these values has been checked against measurements.", "atoms_in_the_cell": {"In": 10, "Se": 49, "Te": 38}, "density_g_per_cm3": 5.259, "youngs_modulus_gpa": null, "mean_coordination": 2.515, "mean_bond_length_angstrom": 2.643, "formation_energy_ev_per_atom": -0.074, "static_dielectric_constant": 21.76, "refractive_index": 3.54, "tauc_gap_ev": 0.934, "bulk_modulus_gpa": null, "shear_modulus_gpa": null, "electronic_dielectric_constant": 12.245, "hse06_gap_between_levels_at_gamma_ev": 0.892, "failures": [], "structure_relaxed_by_dft": {"cubic_cell_side_angstrom": 14.605, "positions_angstrom": {"In": [[5.343, 7.318, 2.49], [13.698, 13.975, 8.391], [2.464, 1.514, 2.276], [0.169, 2.082, 10.284], [1.799, 5.502, 9.031], [10.813, 0.747, 5.759], [8.799, 8.802, 12.032], [7.258, 12.902, 11.672], [1.524, 0.137, 5.931], [1.028, 8.03, 11.794]], "Se": [[7.844, 2.776, 6.812], [12.02, 12.455, 0.486], [14.564, 5.671, 11.117], [12.922, 8.966, 13.563], [14.092, 14.276, 10.945], [0.931, 14.362, 3.45], [8.565, 0.339, 12.73], [13.049, 7.236, 8.575], [6.475, 5.462, 3.975], [3.002, 7.367, 1.361], [10.478, 11.014, 4.905], [9.529, 7.106, 13.812], [5.166, 10.73, 1.977], [11.907, 14.127, 3.775], [0.059, 6.21, 7.204], [6.01, 11.231, 13.248], [3.083, 7.677, 10.113], [3.142, 4.465, 5.072], [2.351, 9.154, 8.357], [9.068, 4.335, 1.265], [10.019, 5.519, 10.593], [5.97, 2.485, 14.345], [8.42, 1.427, 4.966], [11.711, 3.091, 6.598], [1.377, 1.262, 14.269], [9.644, 11.259, 12.497], [3.999, 0.671, 6.399], [6.289, 8.687, 11.317], [7.78, 11.459, 9.388], [6.015, 14.594, 3.172], [2.562, 2.952, 9.495], [5.149, 9.462, 3.984], [5.164, 14.222, 10.529], [5.076, 7.594, 6.674], [14.498, 1.623, 7.361], [9.963, 8.444, 9.712], [3.932, 11.058, 12.176], [6.767, 7.791, 0.364], [0.413, 8.157, 14.292], [0.403, 10.39, 10.742], [6.658, 6.751, 9.94], [8.541, 13.028, 1.924], [12.528, 8.944, 2.456], [8.644, 8.627, 2.602], [11.103, 13.889, 7.98], [7.004, 12.644, 7.547], [0.859, 12.451, 7.195], [11.266, 6.163, 12.454], [12.524, 3.43, 10.048]], "Te": [[3.108, 13.09, 8.912], [12.625, 7.491, 4.471], [13.966, 11.022, 3.009], [8.898, 3.41, 11.652], [10.447, 10.934, 9.177], [12.333, 3.159, 13.878], [9.924, 11.158, 0.48], [2.633, 13.139, 12.95], [7.403, 2.48, 1.859], [8.027, 10.051, 4.6], [4.345, 4.452, 0.282], [1.565, 7.294, 3.478], [14.306, 3.683, 4.498], [13.602, 1.158, 0.639], [8.846, 5.963, 3.339], [6.865, 0.666, 8.846], [4.315, 5.214, 7.261], [7.456, 7.701, 7.725], [11.241, 9.111, 6.362], [3.108, 12.26, 2.533], [13.475, 11.328, 12.705], [4.6, 2.18, 4.414], [9.666, 4.611, 6.8], [13.411, 9.793, 8.371], [5.327, 6.56, 13.214], [3.493, 3.647, 11.96], [0.812, 3.732, 12.823], [12.586, 5.279, 1.117], [11.025, 0.014, 11.96], [1.394, 9.833, 4.507], [10.189, 0.283, 2.059], [1.335, 4.101, 2.368], [4.327, 10.797, 7.963], [1.11, 11.9, 0.303], [11.816, 3.719, 3.22], [6.675, 3.299, 10.024], [10.689, 1.697, 9.722], [4.544, 14.264, 1.129]]}}, "notes_on_the_results": {"why_null": "Values of youngs_modulus_gpa, bulk_modulus_gpa and shear_modulus_gpa that aren't known to be sound are left out."}, "run_times": ["melt and quench on a learned NEP in LAMMPS, and an anneal on PET-MAD-S 1.6, of which only 4 hot melts are used here, 6 runs (97 to 103 atoms): 929 to 1,430 s each on 4 vCPUs (AMD EPYC).", "r²SCAN+rVV10 dynamics in the DFT code, for one of a quench's four stages, 16 runs (97 to 103 atoms): 185 to 295 s each on one H100.", "r²SCAN+rVV10 relaxation, 4 runs (97 to 103 atoms): 153 to 240 s each on 8 vCPUs (Intel Xeon).", "r²SCAN optical spectrum and HSE06 levels in the DFT code, 4 runs (97 to 103 atoms): 325 to 616 s each on 16 vCPUs (Intel Xeon).", "r²SCAN+rVV10 elastic constants in the DFT code, with the ions' moves proposed by the learned potential PET-MAD-S 1.6, 4 runs (97 to 103 atoms): 181 to 354 s each on 16 vCPUs (AMD EPYC).", "r²SCAN response to a field in the DFT code, 4 runs (97 to 103 atoms): 23 to 28 s each on one H100.", "r²SCAN+rVV10 force constants in the DFT code, along moves proposed by the learned potential PET-MAD-S 1.6, 4 runs (97 to 103 atoms): 164 to 191 s each on 16 vCPUs (AMD EPYC, Intel Xeon)."]}